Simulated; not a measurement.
{"formula": "LiBr", "space_group": "Fm-3m", "property": "the elastic constants, and the bulk, shear and Young's moduli", "method": {"name": "small strains, starting from the crystal as relaxed in optB88-vdW", "program": "VASP 6.6.1", "run_in": "optB88-vdW", "as_run": ["VASP strained the relaxed crystal, in optB88-vdW."], "in_general": "The cell is strained slightly along each independent direction, its atoms are relaxed, and the elastic constants are read from the stresses, in the ground state's own method and magnetic order. The moduli are Hill's means for a dense polycrystal at 0 K. They say how a perfect crystal gives at first, and nothing of when it yields or breaks. Our DFT code, VASP or ABINIT gives the forces and stresses, and our own scripts fit the constants to them. Outside our DFT code they also relax the atoms, and they correct VASP's stress for its cutoff."}, "notes": ["VASP strained the relaxed crystal, in optB88-vdW."], "structure": {"cell": {"a": 5.471}, "sites": [["Li", "4a", 0, 0, 0], ["Br", "4b", 0.5, 0.5, 0.5]], "relaxed_in": "optB88-vdW", "starting_structure": "a measured one from the Crystallography Open Database"}, "values": {"bulk_modulus_in_GPa": 28, "shear_modulus_in_GPa": 19, "Young's_modulus_in_GPa": 46}, "notes_on_the_results": {"notes": ["Elastic constants in GPa (atoms relaxed under strains of about 1%): C₁₁ = 49.2, C₁₂ = 17.8, C₄₄ = 20.7.", "A polycrystal, by Hill's mean: bulk modulus 28.2 GPa, shear modulus 18.5 GPa, Young's modulus 45.6 GPa, Poisson's ratio 0.23."]}, "run_times": {"this_calculation": ["The learned potential PET-OMat, finite-difference Hessian to precondition DFT's relaxation, 2 runs (2 atoms): 1 s each on 4 vCPUs (AMD EPYC).", "VASP, optB88-vdW relaxation in a fixed cell for the elastic constants, 2 runs (2 atoms, 432 k-points, 1 step): 21 to 23 s each on 16 vCPUs (AMD EPYC).", "Together these used 12 vCPU-minutes."]}}